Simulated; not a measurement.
{"formula": "C10H12O14Y2", "space_group": "P-1", "property": "lattice thermal conductivity", "of": {"temperature_K": 300}, "method": {"name": "the phonons' Boltzmann equation with three-phonon, four-phonon and isotope scattering, and wave-like tunnelling between branches, on forces from r²SCAN+rVV10", "program": "The DFT code, phono3py 4.13 and FourPhonon 1.3, with our own scripts for the force constants", "known_error": "In our tests near 300 K, some in PBEsol, crystals that were too anharmonic for this method or had imaginary modes came out at 0.3 to 4 times the measured value."}, "notes": ["An element's sites are numbered in the order in which the structure lists them.", "Wavevectors q are in the reciprocal axes of the conventional cell.", "The remaining notes are on the crystal's structure and ground state.", "The gap in r²SCAN+rVV10 is typically 20 to 30% too narrow, by our tests."], "caution": "Some of these results are doubtful; see the notes after them.", "structure": {"cell": {"a": 6.579, "b": 7.424, "c": 7.952, "alpha": 100.81, "beta": 102.55, "gamma": 100.72}, "sites": [["Y", "2i", 0.0375, 0.1162, 0.2988], ["H", "2i", 0.2061, 0.4861, 0.0632], ["H", "2i", 0.3686, 0.147, 0.0945], ["H", "2i", 0.3563, 0.6356, 0.9636], ["H", "2i", 0.4235, 0.6942, 0.3668], ["H", "2i", 0.4455, 0.4473, 0.7462], ["H", "2i", 0.5154, 0.2186, 0.291], ["C", "2i", 0.1215, 0.5371, 0.5162], ["C", "2i", 0.1485, 0.759, 0.0946], ["C", "2i", 0.2999, 0.6301, 0.0822], ["C", "2i", 0.3394, 0.1603, 0.7321], ["C", "2i", 0.4823, 0.6734, 0.2484], ["O", "2i", 0.0516, 0.7956, 0.9539], ["O", "2i", 0.12, 0.8227, 0.2433], ["O", "2i", 0.2014, 0.7018, 0.6127], ["O", "2i", 0.2029, 0.0919, 0.5814], ["O", "2i", 0.2191, 0.4288, 0.446], ["O", "2i", 0.3143, 0.0873, 0.859], ["O", "2i", 0.3664, 0.1773, 0.2192]], "relaxed_in": "r²SCAN+rVV10", "starting_structure": "a measured one from the Crystallography Open Database"}, "values": {"conductivity_W_per_m_K": null}, "ground_state": {"method": "r²SCAN+rVV10", "program": "dft", "energy_above_hull_meV_per_atom": 83, "magnetic_order": "none"}, "notes_on_the_results": {"notes": ["The conductivity isn't settled, since the calculation gives its phonons a mean width of 39.8% of their frequencies, counting none as over 100%, which is too wide for the method, whose limit is 8%. That width may be the method's error, since the crystal has stiff bonds, with phonons up to 3498 cm⁻¹, and where such bonds swing, as in a molecular ion, this method can overstate four-phonon scattering. Without four-phonon scattering, whose calculated rates are unsure once they are so high, the mean width would be 4.9%. The fitted force constants give no imaginary phonon.", "The mesh of phonons is too coarse for it. The solution itself came to 1.70 W/(m K), as a mean over directions. That and the figures below may be far off, and count as no values. In our tests, crystals that were too anharmonic mostly came out at 0.4 to 0.9 times their measured conductivities, but CuI at 4 times. The force constants were fitted to the forces in 142 randomly displaced supercells, with Born charges found by perturbation theory with r²SCAN.", "By direction, the solution came to 1.62 W/(m K) along a, 1.48 along b and 2.14 along c, and its principal values are 1.23, 1.54 and 2.32. The lowest lies 35° from the normal to b and c. These values by direction aren't settled, since the mesh of phonons is too coarse for them.", "The heat capacity is 2.05 MJ/(m³ K). In displacements as large as classical thermal motion's, the cubic forces are 14% of the harmonic ones. The strongest bonds set that figure, which says little of a loosely held atom. Over all the modes, most of which carry little heat, the phonons' widths are on average 39.8% of their frequencies, and would be 4.9% without four-phonon scattering. Four-phonon collisions make 61% of the scattering of those that carry the heat.", "Half of the heat is carried by phonons below 40 cm⁻¹, and nine tenths below 194, in a spectrum that reaches 3498 and whose widest gap runs from 1705 to 3037. Half is carried by free paths of over 1.6 nm, in modes that hold 0.50% of the heat capacity. Half is carried by phonons that are faster than 2.1 km/s, and half by those that live longer than 0.62 ps. These medians follow whichever modes still carry the heat, so more scattering can raise them.", "By frequency, in steps of 25 cm⁻¹ from zero, the shares of the heat are 28, 37, 5, 6, 4, 4, 4, 4, 2 and 2%, with 5% above 250. By branch, counted from the lowest at each wavevector, the first 6 carry 32, 20, 15, 1, 2 and 3%, and the other 108 together 26%.", "These are the 8 modes with the largest shares of the heat on this mesh of 125 wavevectors, each with its number of equivalent wavevectors, its frequency, speed and lifetime, and their joint share: branch 1 at q = (0, 1/5, 0), ×2, 14 cm⁻¹, 2.1 km/s, 12 ps, 14.8%; branch 1 at q = (0, 1/5, −1/5), ×2, 20 cm⁻¹, 2.3 km/s, 5.6 ps, 8.3%; branch 3 at q = (0, 1/5, 0), ×2, 38 cm⁻¹, 3.5 km/s, 1.4 ps, 5.2%; branch 2 at q = (0, 1/5, −1/5), ×2, 35 cm⁻¹, 3.0 km/s, 1.4 ps, 3.6%; branch 2 at q = (1/5, 0, −1/5), ×2, 34 cm⁻¹, 2.7 km/s, 1.3 ps, 3.1%; branch 3 at q = (1/5, −1/5, 0), ×2, 43 cm⁻¹, 3.5 km/s, 0.81 ps, 3.0%; branch 2 at q = (0, 0, 1/5), ×2, 26 cm⁻¹, 2.8 km/s, 0.89 ps, 1.9%; branch 2 at q = (1/5, 1/5, −1/5), ×2, 42 cm⁻¹, 2.5 km/s, 1.00 ps, 1.6%. The modes nearest Γ also stand for the longer waves that the mesh misses, so their shares, and those of the lowest frequencies, depend on the mesh. The four-phonon rates are sampled at random, so the lifetime and share of a mode that is scattered mostly that way can be far off.", "It would be 22% higher without four-phonon scattering, the same with one isotope of each element, and the same by relaxation times, which treat every collision as resisting the flow. Tunnelling between modes gives 94% of it, or 1.6 W/(m K), which is left out of the shares of the heat above. In grains of 100 nm, whose walls scatter every phonon, it is 1.69 W/(m K), or 99% as much. That includes 1.6 W/(m K) of tunnelling, which was calculated again with the walls' scattering added to the modes' widths. Of the heat in those grains, tunnelling aside, half is carried below 42 cm⁻¹ and nine tenths below 199, and the lowest three branches carry 66%. Tunnelling isn't calculated again for the mean values without four-phonon scattering and with one isotope of each element, but is held at 1.6 W/(m K).", "By the fitted force constants, the lowest optical mode at Γ is 65 cm⁻¹, with 47% of its kinetic energy on O (18% on O2), 25% on Y and 23% on C; and the lowest mode of the waves that double the cell, at q = (1/2, 0, 0), is 25 cm⁻¹, with 60% of its kinetic energy on O (31% on O1), 20% on C and 16% on Y. Under 40 cm⁻¹ the fit can be off by tens of cm⁻¹, and can hide a weak instability. A mode can be low because its atoms are heavy, so these shares needn't show which atom is held most loosely.", "At 300 K its phonons are strongly damped. Heat then also shifts their frequencies, which is left out, and can change the value by a third or more. The widths and the four-phonon share may be too high, and the conductivity too low, since the crystal has stiff bonds, with phonons up to 3498 cm⁻¹, and where such bonds swing, as in a molecular ion, this method can overstate four-phonon scattering. Hydrogen's zero-point motion is large, and its effect on the force constants is left out. In our test, r²SCAN gave LiH 1.5 times its measured conductivity, and NaH 3 times a pressed pellet's.", "In its harmonic spectrum, by frozen waves, a mode at Γ or on the zone's boundary is too soft, beside the calculation's noise, to be sure of its frequency or that it's real."]}, "run_times": {"this_property": ["Drawing of randomly displaced supercells: 9 s on 4 vCPUs (AMD EPYC).", "r²SCAN+rVV10 single point, 146 runs: from 5 s (114 atoms, 4 k-points) to 60 s (190 atoms, 4 k-points) on 16 vCPUs, summing to 32 min.", "r²SCAN DFPT permittivity and Born charges with their ground state (38 atoms, 36 k-points, further k-points of its own for the field's response): 15 s on 16 vCPUs (AMD EPYC).", "phono3py and FourPhonon, phonon Boltzmann transport with three-phonon scattering and randomly sampled four-phonon processes, after a fit of force constants to given forces (38 atoms, 125 three-phonon q-points): 40 min on 32 vCPUs (Intel Xeon).", "Together these used 30 vCPU-hours."]}}